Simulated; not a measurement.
{"formula": "Ti2Te3", "space_group": "C2/m", "property": "orbital make-up of the electronic states", "method": {"name": "r²SCAN, with Löwdin's projections of the states", "program": "our DFT code", "known_error": "In our tests on 61 crystals, our DFT code and VASP agreed within 0.05 eV on a centre and 1 point on a share nine times in ten, but another choice of orbitals often changes a share by 10 to 60% of itself, and typically moves a centre by 0.1 eV, or by 0.3 for an early metal's d and 0.7 for a metal's p."}, "notes": ["Our DFT code projects the states on free atoms' orbitals, made orthogonal by Löwdin's method, and our own script averages over energy, so counts and shares are approximate.", "A shell's centre is the mean energy of the middle 80% of its filled states, over all its element's atoms, and its marks are the means around their 10% and 90% points. Its count includes its share of the bonds, so a formally empty shell has one too.", "Energies are from the Fermi level, and states are counted down to −17 eV. A shell may have gaps between its marks, so its centre is a mean and needn't be a level. Weight in a distant band can pull a mark far out, and the centre too.", "Densities of states are of both spins, and are converged to about 5%, except beside narrow peaks and in dips. Those at the Fermi level are averaged over about 0.1 eV, so beside a steep edge they take in its tail.", "The rest of the states lies in shells that aren't named, such as most elements' outer s, or in no orbital, as between the atoms. Most metals' empty p shells aren't projected on, so their neighbours' counts and shares take in part of that weight.", "These states are calculated without spin–orbit coupling, which would split Te 5p.", "The remaining notes are on the crystal's structure and ground state.", "r²SCAN can give a metal moments that are too large, or that the real one lacks, and can choose the wrong order."], "caution": "The crystal's structure or ground state is in some doubt; see the notes after the results.", "structure": {"cell": {"a": 14.69, "b": 3.898, "c": 10.679, "beta": 122.88}, "sites": [["Ti", "4i", 0.1457, 0, 0.3588], ["Ti", "4i", 0.2518, 0, 0.1381], ["Te", "4i", 0.1019, 0, 0.8307], ["Te", "4i", 0.3641, 0, 0.4646], ["Te", "4i", 0.3797, 0, 0.8453]], "relaxed_in": "r²SCAN", "starting_structure": "a calculated one from the Alexandria database"}, "values": {"filled_shells": {"Ti 3d": {"electrons_per_atom": 2.9, "centre_eV": -1.97, "lower_mark_eV": -5.3, "upper_mark_eV": -0.3}, "Te 5s": {"electrons_per_atom": 1.8, "centre_eV": -11.58, "lower_mark_eV": -12.4, "upper_mark_eV": -9.6}, "Te 5p": {"electrons_per_atom": 4.5, "centre_eV": -3.26, "lower_mark_eV": -5.1, "upper_mark_eV": -1.5}}, "states_at_the_fermi_level_per_eV_per_atom": 0.48, "mean_states_per_eV_per_atom_in_ranges_from_the_fermi_level": {"−1.5 to 0 eV": 0.48, "−0.3 to 0 eV": 0.57, "0 to 0.3 eV": 0.36, "0 to 1.5 eV": 0.97}, "shares_at_the_fermi_level_percent": {"Ti 3d": 77, "Te 5p": 18, "Te 5s": 2, "the rest": 3}, "states_at_the_fermi_level_per_eV_per_atom_of_its_element": {"Ti 3d": 0.92, "Te 5s": 0.013, "Te 5p": 0.15}}, "ground_state": {"method": "r²SCAN", "program": "our DFT code", "energy_above_hull_meV_per_atom": 24, "magnetic_order": "ferromagnetic"}, "notes_on_the_results": {"notes": ["Within 1.5 eV of the Fermi level the density of states, per eV and atom and averaged over about 0.1 eV, is highest (1.31) at +1.25 eV. Within 1.5 eV of the Fermi level it is lowest (0.32) at −1.35 eV.", "The remaining notes are on the crystal's structure and ground state.", "Another structure of this formula, one built by analogy with a form of Ti₂Se₃, in space group P-31c, lies 18 meV per atom below the crystal."]}, "run_times": {"this_property": ["Our DFT code, r²SCAN single point with density of states (10 atoms, 10×10×10 k-mesh, 18×18×18 k-mesh for the density of states, spin-polarised): 8.2 min on 16 vCPUs (AMD EPYC)."]}}